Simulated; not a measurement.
{"material": "amorphous Sn₄₅Zn₃₄In₂₁ oxide", "family": "amorphous oxide semiconductors", "design": {"base": "Sn", "second": "Zn", "second_percent": 34, "third": "In", "third_percent": 21, "fourth": null, "fourth_percent": 0}, "nominal_atomic_percent": {"In": 8.22, "O": 60.86, "Sn": 17.61, "Zn": 13.31}, "method": "One cell of this glass, which learned potentials quenched from the melt and DFT then relaxed. One cell's values scatter about the glass's. Springs kept the hot anions from pairing. So fast a quench leaves more disorder than a real glass has, and the composition may really crystallise or unmix. VASP then calculated the cells in r²SCAN+rVV10 at one k-point, without spin. A cell counts as relaxed if no force is over 0.15 eV/Å. A learned potential proposes how the ions follow a strain or a field, and directions in which it slides are pinned. That can leave one cell's modulus a fifth too high. The moduli are Voigt's averages, an upper bound. Neighbours are counted within 1.32 times the cation's usual distance to its three nearest anions, and their means are over the cations. The mean bond length averages each kind of bond's median. The formation energy is from the elements' crystals and molecules, whose runs had their own cutoff and k-meshes, with no correction. The electrons' responses are plain r²SCAN's. ε∞ is from our DFT code, by perturbation theory on a 3×3×3 mesh, with the cells as VASP had relaxed them. The ions' part of κ is VASP's, with Born charges from a finite field at one k-point. The spectrum is VASP's, of independent electrons on a 3×3×3 mesh, with the empty bands raised by HSE06's shift. Tauc's line is fitted where α is 30,000 to 200,000 per cm, and no gap is given where it ends well below the cells' lowest transitions. The index is at 633 nm, from our DFT code's ε∞, with that spectrum's dispersion.", "check_against_measurements": {"summary": "Against measurements on dense films and bulk glasses of oxides and oxynitrides, this method's mean error, and its root-mean-square error in a change, were: density 1% low and 5% (45 cases); Young's modulus 18% low and 21% (29 cases); index 1% high and 3% (34 cases); dielectric constant κ 3% low and 37% (76 cases); Tauc gap 13% low and 23% (31 cases, and 1 with no value). Over amorphous materials of all sorts, they were 1% high and 2% for 50 bond lengths, and 1% high and 13% for 53 coordination numbers. No formation energy or thermal conductivity was compared. Those cases had ε∞ from VASP's finite field at one k-point, so the index and κ with our DFT code's ε∞ haven't been compared with measurements.", "properties": {"density": {"bar": "met", "least_change_taken_as_resolved": "12%"}, "Young's modulus": {"bar": "missed, with an error in a change of 21% (23% among films), against a bar of 11% and 64% for predicting no change", "least_change_taken_as_resolved": "26%"}, "refractive index": {"bar": "missed, with an error in a change of 4.1% among films, against a bar of 3.5% and 19% for predicting no change", "least_change_taken_as_resolved": "7%"}, "dielectric constant κ": {"bar": "missed, with an error in a change of 37% (45% among films), against a bar of 15% and 90% for predicting no change", "least_change_taken_as_resolved": "57%"}, "mean bond length": {"bar": "missed, with an error in a change of 2.7% among films, against a bar of 2% and 22% for predicting no change", "least_change_taken_as_resolved": "4%"}, "mean coordination number": {"bar": "missed, with an error in a change of 13% (15% among films), against a bar of 10% and 69% for predicting no change", "least_change_taken_as_resolved": "17%"}}}, "atoms_in_the_cell": {"In": 8, "O": 59, "Sn": 17, "Zn": 13}, "density_g_per_cm3": 6.396, "youngs_modulus_gpa": 111.95, "mean_coordination": 5.237, "mean_bond_length_angstrom": 2.063, "formation_energy_ev_per_atom": -1.741, "static_dielectric_constant": 14.692, "refractive_index": 2.109, "bulk_modulus_gpa": 110.826, "shear_modulus_gpa": 42.035, "electronic_dielectric_constant": 4.231, "hse06_gap_between_levels_at_gamma_ev": 2.391, "failures": [], "structure_from_the_learned_potential": {"cubic_cell_side_angstrom": 10.74, "positions_angstrom": {"In": [[1.455, 4.558, 4.208], [2.446, 10.137, 5.789], [4.667, 3.189, 0.567], [9.941, 4.375, 8.045], [3.953, 6.152, 6.132], [7.431, 4.856, 5.392], [6.661, 2.634, 8.75], [4.557, 3.07, 5.816]], "O": [[0.408, 8.025, 2.978], [5.589, 6.382, 4.89], [8.756, 0.538, 6.027], [3.949, 10.305, 7.112], [6.653, 7.398, 7.892], [1.153, 10.212, 1.428], [5.334, 10.011, 2.295], [8.771, 3.309, 9.446], [9.152, 6.346, 2.42], [10.128, 0.763, 8.848], [8.754, 3.299, 4.404], [6.147, 7.319, 2.279], [10.26, 6.454, 8.134], [3.452, 7.663, 2.155], [4.246, 4.694, 1.949], [6.144, 9.36, 5.335], [10.514, 2.876, 6.646], [2.895, 4.325, 10.438], [0.365, 2.05, 0.746], [8.514, 2.69, 1.325], [6.441, 2.354, 6.712], [8.278, 8.911, 2.841], [5.698, 2.004, 1.954], [2.339, 8.048, 5.371], [0.883, 2.588, 3.963], [3.064, 1.775, 1.822], [6.776, 8.932, 0.198], [2.83, 2.453, 7.122], [7.096, 4.651, 2.139], [2.21, 5.655, 7.384], [10.096, 8.308, 6.148], [2.634, 10.544, 3.714], [6.53, 10.462, 7.708], [6.036, 3.745, 4.364], [4.055, 7.6, 7.632], [10.422, 0.4, 3.484], [10.192, 4.981, 0.217], [8.923, 8.884, 8.494], [2.145, 0.798, 9.165], [1.62, 6.977, 0.052], [3.767, 9.455, 10.34], [1.486, 5.27, 2.21], [8.129, 6.867, 5.191], [7.326, 0.937, 3.752], [4.784, 1.161, 4.928], [7.791, 6.337, 10.439], [3.353, 4.54, 4.881], [0.3, 5.888, 5.245], [7.396, 1.066, 9.905], [4.552, 2.411, 9.331], [0.707, 0.385, 6.305], [4.514, 6.842, 10.453], [4.734, 4.577, 7.461], [8.126, 5.14, 7.291], [9.856, 8.165, 0.53], [1.347, 8.484, 8.29], [6.294, 4.204, 10.152], [8.907, 10.715, 1.027], [1.003, 3.518, 8.862]], "Sn": [[6.756, 0.573, 5.725], [0.113, 6.515, 1.366], [3.023, 4.042, 8.409], [9.986, 1.776, 5.018], [5.44, 8.898, 7.187], [0.928, 1.684, 7.889], [4.916, 8.515, 0.984], [3.11, 5.983, 1.008], [8.164, 4.48, 0.403], [1.219, 1.278, 2.428], [7.895, 7.556, 1.283], [10.096, 9.586, 2.157], [9.277, 1.523, 10.536], [7.306, 2.827, 2.992], [0.985, 7.168, 6.742], [4.377, 0.825, 3.015], [8.55, 7.242, 7.217]], "Zn": [[7.237, 10.542, 2.094], [6.069, 6.133, 9.385], [2.267, 8.525, 3.357], [10.542, 8.13, 9.424], [2.118, 10.393, 10.59], [2.987, 7.951, 9.253], [0.963, 3.745, 0.11], [9.819, 7.123, 4.253], [7.504, 9.945, 9.389], [9.809, 10.103, 7.195], [5.509, 5.462, 3.132], [6.688, 7.919, 4.167], [3.917, 0.874, 8.451]]}}, "structure_relaxed_by_dft": {"cubic_cell_side_angstrom": 10.709, "positions_angstrom": {"In": [[1.457, 4.534, 4.214], [2.55, 10.214, 5.784], [4.627, 3.171, 0.562], [9.908, 4.357, 8.015], [3.959, 6.135, 6.109], [7.406, 4.821, 5.398], [6.606, 2.597, 8.718], [4.532, 3.04, 5.818]], "O": [[0.391, 7.997, 2.987], [5.595, 6.369, 4.88], [8.756, 0.528, 5.998], [3.991, 10.3, 7.183], [6.651, 7.399, 7.879], [1.139, 10.138, 1.421], [5.29, 9.994, 2.277], [8.731, 3.293, 9.408], [9.089, 6.311, 2.437], [10.115, 0.775, 8.8], [8.74, 3.289, 4.391], [6.083, 7.298, 2.246], [10.256, 6.428, 8.103], [3.398, 7.695, 2.1], [4.226, 4.701, 1.929], [6.124, 9.342, 5.287], [10.487, 2.889, 6.608], [2.886, 4.332, 10.398], [0.375, 2.019, 0.737], [8.504, 2.685, 1.316], [6.439, 2.36, 6.672], [8.216, 8.884, 2.836], [5.7, 1.996, 1.934], [2.373, 8.096, 5.376], [0.903, 2.571, 3.935], [3.064, 1.826, 1.821], [6.746, 8.925, 0.197], [2.76, 2.534, 7.025], [7.057, 4.639, 2.118], [2.228, 5.678, 7.382], [10.079, 8.301, 6.129], [2.613, 10.555, 3.679], [6.584, 10.417, 7.665], [6.012, 3.715, 4.351], [4.08, 7.572, 7.602], [10.381, 0.4, 3.455], [10.144, 4.966, 0.226], [8.94, 8.839, 8.494], [2.132, 0.778, 9.117], [1.568, 6.967, 0.046], [3.774, 9.556, 10.244], [1.48, 5.263, 2.216], [8.114, 6.834, 5.196], [7.288, 0.932, 3.735], [4.726, 1.124, 4.933], [7.742, 6.323, 10.387], [3.365, 4.537, 4.858], [0.335, 5.894, 5.241], [7.36, 1.051, 9.887], [4.527, 2.308, 9.331], [0.736, 0.399, 6.254], [4.456, 6.874, 10.39], [4.74, 4.564, 7.476], [8.082, 5.129, 7.301], [9.797, 8.128, 0.551], [1.357, 8.49, 8.303], [6.243, 4.188, 10.103], [8.882, 10.675, 1.006], [0.991, 3.509, 8.844]], "Sn": [[6.76, 0.574, 5.706], [0.085, 6.485, 1.393], [2.998, 4.029, 8.378], [9.985, 1.764, 4.996], [5.452, 8.876, 7.135], [0.964, 1.695, 7.833], [4.88, 8.53, 0.953], [3.081, 5.985, 0.998], [8.113, 4.463, 0.377], [1.237, 1.25, 2.41], [7.841, 7.519, 1.277], [10.04, 9.551, 2.168], [9.252, 1.52, 10.491], [7.301, 2.824, 2.976], [1.012, 7.193, 6.722], [4.369, 0.851, 3.0], [8.542, 7.223, 7.21]], "Zn": [[7.191, 10.532, 2.036], [6.02, 6.09, 9.3], [2.247, 8.518, 3.373], [10.533, 8.027, 9.435], [1.897, 10.272, 10.455], [3.007, 7.919, 9.199], [0.956, 3.731, 0.12], [9.794, 7.107, 4.262], [7.527, 9.9, 9.365], [9.814, 10.079, 7.192], [5.479, 5.438, 3.136], [6.692, 7.898, 4.128], [4.017, 0.52, 8.873]]}}, "run_times": ["r²SCAN response to a field in our DFT code, 4 runs (97 to 100 atoms): 27 to 34 s each on one H100."]}